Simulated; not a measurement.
{"formula": "AcMoO4Br", "space_group": "C2/m", "property": "relaxed structure and formation energy", "method": {"name": "r²SCAN", "program": "dft", "known_error": "On oxides and halides in our tests, it missed measured formation enthalpies by 0.07 eV per atom and volumes by 1% on average."}, "notes": ["A learned potential took the relaxation's first steps, and DFT finished it. No distortion of lower symmetry was looked for, except any that an order of spins or orbitals brings, so the crystal may be unstable against one.", "The values with spin–orbit coupling rest on a further run, with no atom moved. All the others leave it out.", "The hull is built from a list of measured and predicted phases of these elements, in the same method. Most of those were relaxed by a learned potential and then loosely by DFT, which in a few left the potential's cell as it was.", "In our tests the cohesive energies of 22 transition metals missed by 0.4 eV per atom on average, and a compound carries its elements' errors in proportion.", "A label such as O1 counts that element's sites, in the structure's order.", "Actinium has no stable isotope, so this crystal is radioactive.", "The gap in r²SCAN is typically 20 to 30% too narrow, by our tests."], "values": {"formation_energy_eV_per_atom": -2.704, "energy_above_hull_meV_per_atom": 34, "cohesive_energy_eV_per_atom": 5.83, "band_gap_eV": 2.65, "gap_is_direct": false, "least_direct_gap_eV": 2.86, "density_g_per_cm3": 5.16, "volume_Å3_per_atom": 21.46, "magnetic_order": "none", "formation_energy_with_spin_orbit_eV_per_atom": -2.7, "band_gap_with_spin_orbit_eV": 2.61, "least_direct_gap_with_spin_orbit_eV": 2.82, "dimensions_of_bonding": 3, "is_polar": false, "nearest_neighbours_Å": {"Mo–O": 1.75, "Ac–O": 2.53, "Ac–Br": 3.12}, "neighbours": {"Ac": "6 O (1 at 2.53, 3 at 2.54 and 2 at 2.80 Å) and 2 Br at 3.12 and 3.13 Å", "Mo": "4 O (2 at 1.75 and 2 at 1.79 Å) [MoO₄ tetrahedron, angles 101 to 112°]", "O1": "1 Mo at 1.75 Å and 1 Ac at 2.53 Å", "O2": "1 Mo at 1.75 Å and 1 Ac at 2.54 Å", "O3": "1 Mo at 1.79 Å and 2 Ac at 2.54 and 2.80 Å", "Br": "2 Ac at 3.12 and 3.13 Å (106° apart)"}, "shortest_distances_of_other_pairs_Å": {"Ac–Mo": 3.56}, "lowest_mixture_of_other_formulas": [{"formula": "Ac2Mo3O12", "space_group": "C2/c", "share_of_atoms": 0.809, "formation_energy_eV_per_atom": -2.756, "structure_is_by_analogy": true}, {"formula": "AcBr3", "space_group": "P6_3/m", "share_of_atoms": 0.191, "formation_energy_eV_per_atom": -2.4, "structure_is_from": "the Materials Project"}], "energy_above_that_mixture_meV_per_atom": -16}, "structure": {"cell": {"a": 11.031, "b": 7.738, "c": 7.294, "beta": 105.18}, "sites": [["Ac", "4i", 0.2324, 0, 0.1358], ["Mo", "4i", 0.3656, 0, 0.7411], ["O", "4i", 0.2983, 0, 0.4955], ["O", "4i", 0.4708, 0, 0.2136], ["O", "8j", 0.186, 0.3214, 0.1434], ["Br", "4i", 0.022, 0, 0.7528]], "relaxed_in": "r²SCAN", "before_relaxation": {"source": "a calculated one from the Alexandria database", "space_group": "C2/m", "cell": {"a": 11.105, "b": 7.818, "c": 7.364, "beta": 105.5}, "sites": [["Ac", "4i", 0.2314, 0, 0.1333], ["Mo", "4i", 0.3644, 0, 0.7386], ["O", "4i", 0.2971, 0, 0.4904], ["O", "4i", 0.4699, 0, 0.2131], ["O", "8j", 0.1886, 0.3201, 0.1463], ["Br", "4i", 0.0196, 0, 0.7544]]}}, "notes_on_the_results": {"notes": ["Through its 6 O and 2 Br, Ac shares edges with 3 Ac and 1 Mo, and corners with 4 Mo. Through its 4 O, Mo shares an edge with 1 Ac, and corners with 4 Ac.", "The formation energy is relative to fcc Ac, bcc Mo, O₂ molecules and solid Br₂.", "The crystal lies 34 meV per atom above another structure of this formula, one built by analogy with a form of LaMoO₄Br, in space group Pc. That structure has a formation energy of −2.738 eV per atom and 17.8 Å³ per atom, and is listed with 28 atoms in its primitive cell. On its own mesh of k-points, that structure's gap is 3.0 eV in r²SCAN.", "No moments survive from a start with parallel spins.", "The band gap is indirect, from the zone-boundary point k = (1, 0, 0) to the zone-boundary point k = (0, 0, 0.5). The least direct gap lies at a point near k = (0, 0.33, 0). Here k is in the reciprocal axes of the conventional cell."]}, "run_times": {"relaxation_and_ground_state": ["The learned potential PET-MAD, first guess at the structure, which DFT may not use (14 atoms): 11 s on 4 vCPUs (AMD EPYC).", "r²SCAN single point, 2 runs (14 atoms): 8 s (24 k-points) and 46 s (30 k-points, spin-polarised) on 4 vCPUs.", "r²SCAN single point (14 atoms, 144 k-points): 10 s on 16 vCPUs (AMD EPYC).", "r²SCAN relaxation (14 atoms, 30 k-points, 9 steps): 2.1 min on 4 vCPUs (Intel Xeon).", "r²SCAN single point with band energies (14 atoms, 30 k-points, bands at 76 k-points): 9 s on 16 vCPUs (AMD EPYC).", "r²SCAN single point with band energies, 2 runs (14 atoms, 30 k-points): 12 s (bands at 11 k-points) and 24 s (bands at 43 k-points) on 4 vCPUs.", "r²SCAN+SOC single point with band energies (14 atoms, 24 k-points, bands at 12 k-points): 37 s on 16 vCPUs (AMD EPYC).", "Together these used 30 vCPU-minutes."]}}